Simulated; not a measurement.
{"formula": "In4Sn5Bi", "space_group": "P4/mmm", "property": "plasma frequency and Fermi velocity", "method": {"name": "r²SCAN", "program": "The DFT code and BoltzTraP2 26.3.1", "known_error": "In our tests on 28 metals, its plasma frequencies missed the measured ones by 13% in the median and were mostly too high, most of all in the magnets Fe and FeSn, at 1.7 and 2.6 times the measured."}, "notes": ["BoltzTraP2 interpolated the bands from 1380 irreducible k-points. The sums over the Fermi surface are at 300 K, without spin–orbit coupling. The plasma frequency is Drude's, unscreened. All electrons are taken to have one mean free path λ, which isn't calculated. Correlations that make electrons heavier are left out.", "The remaining notes are on the crystal's structure and ground state.", "r²SCAN puts grey tin, the reference for Sn, about 0.1 eV per atom too far below white tin, the metal (against the real difference in Mehl et al., arXiv:2010.07168). So a metal's formation energy can be about 0.1 eV too high for each Sn atom, as our fit to measured intermetallics also finds, with a wide scatter. That changes its energy above the hull only where elemental Sn is a competing phase."], "structure": {"cell": {"a": 3.425, "c": 23.349}, "sites": [["In", "2g", 0, 0, 0.0986], ["In", "2g", 0, 0, 0.2941], ["Sn", "1c", 0.5, 0.5, 0], ["Sn", "2h", 0.5, 0.5, 0.1966], ["Sn", "2h", 0.5, 0.5, 0.3924], ["Bi", "1b", 0, 0, 0.5]], "relaxed_in": "r²SCAN", "starting_structure": "a calculated one from the Alexandria database"}, "values": {"plasma_frequency_eV": 8.14, "rms_fermi_velocity_1e5_m_per_s": 12.1, "resistivity_times_mean_free_path_1e-16_ohm_m2": 9.57, "lowest_plasma_frequency_eV": 7.35, "highest_plasma_frequency_eV": 8.51, "resistivity_times_mean_free_path_along_best_axis_1e-16_ohm_m2": 8.48, "resistivity_times_mean_free_path_along_worst_axis_1e-16_ohm_m2": 12.9}, "ground_state": {"method": "r²SCAN", "program": "dft", "energy_above_hull_meV_per_atom": 165, "magnetic_order": "none"}, "notes_on_the_results": {"notes": ["The plasma frequency is 8.51 eV in the ab plane and 7.35 along c, with a root mean square of 8.14. On their own k-mesh, these sums have 0.48 states per eV and atom at the Fermi level.", "The resistivity times λ is 8.48 × 10⁻¹⁶ Ω m² in the ab plane and 12.9 along c, with a harmonic mean of 9.57."]}, "run_times": {"this_property": ["r²SCAN single point with band energies (10 atoms, 162 k-points, bands at 45 k-points): 23 s on 4 vCPUs (AMD EPYC).", "r²SCAN single point with band energies, 8 runs (10 atoms, 162 k-points): from 11 s (bands at 100 k-points) to 54 s (bands at 1,380 k-points) on 16 vCPUs, summing to 3.7 min.", "BoltzTraP2, band interpolation and Boltzmann transport, 5 runs (10 atoms, 16 bands): from 43 s (45 irreducible k-points) to 68 s (1,380 irreducible k-points) on 4 vCPUs (AMD EPYC), summing to 4.6 min.", "Together these used 80 vCPU-minutes."]}}